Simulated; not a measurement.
{"conductor": "NiAl (CsCl type)", "boundary": "Σ11 (332)[1-10] symmetric tilt boundary", "disorientation_deg": 50.5, "series": ["The resistance of grain boundaries in NiAl (CsCl type): symmetric tilt about [1-10]", "The resistance of grain boundaries in NiAl (CsCl type): the misorientation of the (113) twin, on other planes through [1-10]", "The resistance of the Σ11 (332)[1-10] symmetric tilt boundary in cubic conductors"], "method": "Landauer transmission at zero bias between two semi-infinite perfect crystals, from plane-wave PAW DFT in our DFT code, in r²SCAN, PBEsol and LAK (the meta-GGA of Lebeda, Aschebrock and Kümmel), all on one structure. The junction's potential comes from a slab of 160 atoms, with about 15 Å or more of each crystal, k-points that span 38 Å or more, a Gaussian smearing of 0.1 eV and no search for lower electronic states. The program then solved that slab again with Fermi–Dirac occupations at 300 K, on k-points that it chose for an error of 1% in the resistance (66 inequivalent ones in r²SCAN, where the table of runs counts the first run's). Each crystal's potential comes from a bulk run of its own. The plane waves fade out smoothly around 480 eV in r²SCAN, 360 eV in PBEsol and 570 eV in LAK. The conductance per area, G, is averaged over the electrons' energies at 300 K, with the atoms at rest, and is summed over 436 inequivalent k-points in r²SCAN, which the program refined. With G₁ and G₂ the perfect crystals' ballistic conductances, the specific resistance is 1/G − (1/G₁ + 1/G₂)/2, a formula that takes the arriving electrons' directions to be randomised. 1 fΩ m² is 10⁻¹⁵ Ω m².", "structure_found_by": "The clean boundary is flat, ordered and at 0 K. 1,338 trials on interatomic potentials, ranked by the learned potential PET-MAD, proposed its forms, at the crystal's own composition. r²SCAN relaxed the best in a periodic bicrystal, whose boundaries are about 13 Å apart, and this is the lowest that ended soundly, or the simplest that ties with it. It was then set between two perfect crystals at r²SCAN's lattice, which were held at the offset of that bicrystal's grains, and r²SCAN relaxed the 19 Å between them again, in a slab with about 7 Å or more of each.", "tests": "On 15 ordered grain boundaries in 11 conductors, 25 Å of each crystal in the slab changed the resistance by at most 0.5%. Relaxing a region about 10 Å thicker around each of those boundaries changed its resistance by at most 2%. As a second code, SIESTA with TBtrans repeated 200 of our smaller ordered boundaries in PBEsol, on the same structures and by the same formula. Of those, 95 had a guest, and 183 were drawn at random. It gave no result on 2 more. Our DFT code's whole resistance differed from SIESTA's by a median 1.3%, and by at most 20%.", "lab_check": "We found no usable measurement of the resistance of a boundary or fault in such a compound. On elemental metals' clean boundaries this method missed its lab check, as in earlier studies, since real polycrystals resisted up to several times as much.", "results": {"r²SCAN": {"specific_resistance_fOhm_m2": 0.798, "conductance_per_fOhm_m2": 0.5774, "perfect_crystal's_ballistic_conductance_per_fOhm_m2": 1.07, "percent_of_channels_reflected": 46.1, "program's_estimate_of_the_k_sum's_error_in_the_conductance_percent": 0.8}, "PBEsol": {"specific_resistance_fOhm_m2": 0.774, "conductance_per_fOhm_m2": 0.5866, "perfect_crystal's_ballistic_conductance_per_fOhm_m2": 1.07, "percent_of_channels_reflected": 45.4, "program's_estimate_of_the_k_sum's_error_in_the_conductance_percent": 0.8}, "LAK": {"specific_resistance_fOhm_m2": 0.83, "conductance_per_fOhm_m2": 0.5664, "perfect_crystal's_ballistic_conductance_per_fOhm_m2": 1.07, "percent_of_channels_reflected": 47.0, "program's_estimate_of_the_k_sum's_error_in_the_conductance_percent": 0.8}}, "range_across_methods_as_percent_of_their_mean": 7.0, "resistivity_that_one_such_boundary_across_a_line_every_10_nm_would_add_uOhm_cm": {"r²SCAN": 7.98, "PBEsol": 7.74, "LAK": 8.3}, "copper_calculated_likewise": {"boundary": "Σ5 (210)[001] symmetric tilt boundary", "specific_resistance_fOhm_m2": {"r²SCAN": 0.142, "PBEsol": 0.14, "LAK": 0.146}, "this_boundary's_over_that": {"r²SCAN": 5.6, "PBEsol": 5.5, "LAK": 5.7}}, "the_boundary": {"about": "In r²SCAN, for the clean boundary in the periodic bicrystal. A bond joins unlike atoms within 3.1 Å. An atom is disturbed if its neighbours lie, as a root mean square, over a tenth of the shortest bond from their places in either grain.", "lattice_constants_A": [2.864, 2.864, 2.864], "energy_J_m2": 0.906, "excess_volume_A3_per_A2": 0.33, "repeat's_area_A2": 38.5, "the_boundary's_plane_is": "a glide plane", "disturbed_atoms_per_nm2": 41.6, "net_bonds_missing_per_nm2": 15.6, "shortest_distances_A": {"bicrystal": {"Al–Al": 2.8, "Al–Ni": 2.35, "Ni–Ni": 2.45}, "bulk": {"Al–Al": 2.86, "Al–Ni": 2.48, "Ni–Ni": 2.86}}}, "its_electrons": {"method": "r²SCAN", "percent_reflected_at_0.15_eV_below_the_Fermi_level_at_it_and_0.15_eV_above": [46, 46, 47], "least_and_most_Bader_charge_e": {"between_the_crystals": {"Al": [1.7, 1.96], "Ni": [-2.23, -1.59]}, "in_the_lower_crystal": {"Al": 1.93, "Ni": -1.93}}}, "structure": {"repeat_in_the_plane_A": [[4.05, 0.0, 0.0], [0.0, 9.498, 0.0]], "lower_crystal": {"fills_the_heights_below_A": 3.215, "vectors_A": [[4.05, 0.0, 0.0], [0.0, 9.498, 0.0], [-2.025, 3.4538, 0.6106]], "atoms_A": [["Ni", 3.037, 0.648, 5.963], ["Al", 3.037, 0.216, 8.405]]}, "atoms_between_A": [["Al", 3.037, 1.08, 3.523], ["Ni", 3.037, 5.833, 3.529], ["Al", 1.012, 4.539, 4.129], ["Ni", 1.012, 9.286, 4.139], ["Al", 3.037, 7.994, 4.741], ["Ni", 3.037, 3.243, 4.732], ["Al", 1.012, 1.949, 5.36], ["Ni", 1.012, 6.703, 5.35], ["Al", 3.037, 5.405, 5.971], ["Ni", 3.037, 0.651, 5.961], ["Ni", 1.012, 4.122, 6.564], ["Al", 1.012, 8.862, 6.588], ["Al", 3.037, 2.811, 7.177], ["Ni", 3.037, 7.58, 7.176], ["Al", 1.012, 6.281, 7.766], ["Ni", 1.012, 1.506, 7.806], ["Ni", 3.037, 4.98, 8.437], ["Al", 3.037, 0.225, 8.445], ["Al", 1.012, 3.671, 8.951], ["Ni", 1.012, 8.406, 9.045], ["Ni", 3.037, 2.444, 9.643], ["Al", 3.037, 7.124, 9.664], ["Ni", 1.012, 5.773, 10.095], ["Al", 1.012, 1.076, 10.203], ["Ni", 3.037, 9.288, 10.956], ["Al", 3.037, 4.668, 11.113], ["Ni", 1.012, 3.24, 11.293], ["Al", 1.012, 7.914, 11.427], ["Al", 3.037, 2.032, 12.08], ["Ni", 1.012, 5.496, 12.53], ["Ni", 1.012, 0.747, 12.543], ["Al", 3.037, 6.781, 12.993], ["Al", 1.012, 3.165, 13.646], ["Ni", 1.012, 7.989, 13.779], ["Al", 3.037, 9.417, 13.96], ["Ni", 3.037, 4.539, 14.117], ["Al", 1.012, 5.825, 14.87], ["Ni", 1.012, 1.024, 14.978], ["Al", 3.037, 2.375, 15.409], ["Ni", 3.037, 7.193, 15.43], ["Ni", 1.012, 3.657, 16.028], ["Al", 1.012, 8.42, 16.122], ["Al", 3.037, 4.974, 16.628], ["Ni", 3.037, 0.231, 16.636], ["Ni", 1.012, 6.255, 17.267], ["Al", 1.012, 1.532, 17.307], ["Ni", 3.037, 2.831, 17.897], ["Al", 3.037, 7.56, 17.896], ["Al", 1.012, 4.113, 18.485], ["Ni", 1.012, 8.871, 18.509], ["Al", 3.037, 0.656, 19.101], ["Ni", 3.037, 5.4, 19.112], ["Al", 1.012, 6.698, 19.713], ["Ni", 1.012, 1.954, 19.723], ["Al", 3.037, 3.245, 20.332], ["Ni", 3.037, 7.992, 20.341], ["Al", 1.012, 9.288, 20.944], ["Ni", 1.012, 4.537, 20.934], ["Al", 3.037, 5.829, 21.55], ["Ni", 3.037, 1.084, 21.544]], "upper_crystal": {"fills_the_heights_above_A": 21.858, "vectors_A": [[-4.05, 0.0, 0.0], [0.0, -9.498, 0.0], [2.025, -3.4538, 0.6106]], "atoms_A": [["Ni", 1.012, 8.85, 18.499], ["Al", 1.012, 9.282, 20.942]]}}, "run_times": ["r²SCAN relaxation between two leads, in our DFT code (104 atoms): 13 s on one H200.", "r²SCAN transmission in our DFT code (160 atoms): 156 s on one H200.", "PBEsol transmission in our DFT code (160 atoms): 140 s on one H200.", "LAK transmission in our DFT code (160 atoms): 170 s on one H200."]}